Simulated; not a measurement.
{"case": "N in place of As or P at the interface of In₀.₅Ga₀.₅P on GaAs(001)", "method": "The results below are calculated by density functional theory, and not measured. Each follows the name of its functional. The learned potential PET-MAD relaxed 72 starting structures. From its lowest, r²SCAN in our DFT code (PAW, 500 eV, Gaussian smearing of 0.1 eV) relaxed 6 to 0.02 eV/Å on a shifted 3×3 k-mesh, and gave the listed sites' values on 5×5. The cell keeps the clean superlattice's size. HSE06, also in our DFT code, ran on the whole cell at r²SCAN's structures. Its value is its difference from r²SCAN on 2×2, added to r²SCAN's. Taking that on 2×2 with another shift instead moves the energies and shifts that are given by up to 0.01 eV. Band edges are the bulk crystal's in the same functional, placed in the cell by the potential at its atoms. For the lower density, only each region's lowest site, and any undistorted rival of a distorted one, were relaxed again by r²SCAN in a wider cell, with spin where they had it and values on 3×3. The meshes leave a change of under about 0.03 eV between the densities unresolved. A site has spin only where a moment is given. Nothing has spin–orbit coupling.", "check_against_measurements": "Eight partition energies, of B, P and As between Si or Ge and SiGe and of Be and Zn at junctions on GaAs and InP, were compared with values worked out from measured concentrations, after scaling to the measured alloy where that differed. r²SCAN had the preferred side right in all eight and missed them by 0.05 eV (root mean square), and HSE06 by 0.07 eV, against 0.12 eV for guessing no preference. Arsenic was tested only against Ge, and the values on Si are means over two ordered alloys, of which that with 25% Ge gave P no preference. No measurement tested the segregation energies to the interface itself, the shifts, the offsets, any interstitial, any other dopant or host, or any other sort of junction.", "numerical_checks": "In 13 cases at such junctions, r²SCAN single points in VASP came within 0.02 eV of our DFT code's for one segregation energy each and any shift, and a finer k-mesh moved those by up to 0.02 eV. A longer search found no lower site for that energy. In eight more, with Li, Na, Cu, Br, Tl, Pb, Sc and Cd, r²SCAN in VASP came within 0.03 eV.", "limits": "This is one ordered interface at 0 K, with one dopant atom in each cell. It has no steps, dislocations, vacancies, clusters or second phases, which can dominate a real sample, and nothing tests whether so much of the dopant would dissolve.", "interface": "Calculated figures here are r²SCAN's, unless another method is named. The cell is a coherent (001) superlattice of 30 Å of GaAs and 27 Å of In₀.₅Ga₀.₅P, in the zinc-blende structure, at r²SCAN's lattice constant of GaAs (a = 5.667 Å). The In₀.₅Ga₀.₅P is compressed by 0.2% in the plane. The In₀.₅Ga₀.₅P is an ordered stand-in for the random alloy, in which every P has two In and two Ga neighbours. Its cations have the CuAu order, along an axis in the interface's plane. At both interfaces the GaAs ends in As, which bonds to In and Ga. The atoms and the period were relaxed in r²SCAN from the ideal lattice's sites. No intermixed or stepped interface was tried, and there are no dislocations.", "definitions": "The segregation energy is that of the cell with N on the lowest site found at the interface, less that with it on the lowest found in one side's interior, both in place of As or P. It is negative where the dopant prefers the interface, which reaches from about 3.8 Å under the boundary to 2.9 Å over it. The boundary is the height at which GaAs, below, meets In₀.₅Ga₀.₅P. The energies in sites count from that lowest site at the interface. Every cell is neutral and has one dopant, so in an interior too the dopants form a sheet. Its carriers can pass to the other side, 1 to 2 nm away, so that reference isn't a bulk crystal's at a set Fermi level. The shift is the rise that the dopant gives to the bands of In₀.₅Ga₀.₅P against those of GaAs, from the electrostatic potential at each side's deep atoms, followed along its slope to the boundary. Only one of the cell's two interfaces is doped. An offset is the edge of In₀.₅Ga₀.₅P less that of GaAs. Sites that replace different atoms are compared at the chemical potentials that the crystals GaAs, GaP and InP set. It wasn't tried in place of Ga or In or as an interstitial, where it may lie lower.", "dopant_density_in_1e14_per_cm2": 1.56, "segregation_energy_eV": {"from the interior of GaAs": {"r2SCAN": -0.25, "HSE06": -0.2}, "from the interior of In₀.₅Ga₀.₅P": {"r2SCAN": -0.01, "HSE06": -0.01}}, "band_offset_shift_eV": {"r2SCAN": 0.01, "HSE06": 0.01}, "lowest_site_at_the_interface": {"relaxed_in": "r2SCAN", "place": "the second atomic layer of In₀.₅Ga₀.₅P", "sort": "in place of P", "height_over_the_boundary_A": 2.2, "neighbours": "2 Ga at 2.03 to 2.04 Å and 2 In at 2.27 to 2.28 Å", "replaces_atom": 89}, "partition_energy_eV": {"inside In₀.₅Ga₀.₅P less inside GaAs": {"r2SCAN": -0.25, "HSE06": -0.19}}, "band_offsets_eV": {"r2SCAN": {"clean": {"valence": -0.23, "conduction": 0.2}, "doped": {"valence": -0.22, "conduction": 0.21}}, "HSE06": {"clean": {"valence": -0.27, "conduction": 0.16}, "doped": {"valence": -0.26, "conduction": 0.17}}}, "at_a_lower_density_in_r2SCAN": {"dopant_density_in_1e14_per_cm2": 0.78, "segregation_energy_eV": {"from the interior of GaAs": -0.22, "from the interior of In₀.₅Ga₀.₅P": -0.01}, "band_offset_shift_eV": 0.0, "neighbours_at_the_interface": "2 Ga at 2.03 Å and 2 In at 2.25 to 2.26 Å"}, "sites": [{"relaxed_in": "r2SCAN", "place": "the interior of GaAs", "sort": "in place of As", "height_over_the_boundary_A": -14.9, "neighbours": "4 Ga at 2.08 Å", "replaces_atom": 41, "counts_as_the_interface": false, "energy_eV": {"r2SCAN": 0.25, "HSE06": 0.2}}, {"relaxed_in": "r2SCAN", "place": "the seventh atomic layer of GaAs", "sort": "in place of As", "height_over_the_boundary_A": -9.2, "neighbours": "4 Ga at 2.08 Å", "replaces_atom": 57, "counts_as_the_interface": false, "energy_eV": {"r2SCAN": 0.26}}, {"relaxed_in": "r2SCAN", "place": "the third atomic layer of GaAs", "sort": "in place of As", "height_over_the_boundary_A": -3.6, "neighbours": "4 Ga at 2.07 to 2.09 Å", "replaces_atom": 73, "counts_as_the_interface": true, "energy_eV": {"r2SCAN": 0.26}, "band_offset_shift_eV": {"r2SCAN": 0.0}}, {"relaxed_in": "r2SCAN", "place": "the first atomic layer of GaAs", "sort": "in place of As", "height_over_the_boundary_A": -0.8, "neighbours": "3 Ga at 2.05 to 2.07 Å and 1 In at 2.28 Å", "replaces_atom": 81, "counts_as_the_interface": true, "energy_eV": {"r2SCAN": 0.09, "HSE06": 0.06}, "band_offset_shift_eV": {"r2SCAN": 0.04, "HSE06": 0.04}}, {"relaxed_in": "r2SCAN", "place": "the second atomic layer of In₀.₅Ga₀.₅P", "sort": "in place of P", "height_over_the_boundary_A": 2.2, "neighbours": "2 Ga at 2.03 to 2.04 Å and 2 In at 2.27 to 2.28 Å", "replaces_atom": 89, "counts_as_the_interface": true, "energy_eV": {"r2SCAN": 0.0, "HSE06": 0.0}, "band_offset_shift_eV": {"r2SCAN": 0.01, "HSE06": 0.01}}, {"relaxed_in": "r2SCAN", "place": "the interior of In₀.₅Ga₀.₅P", "sort": "in place of P", "height_over_the_boundary_A": 13.5, "neighbours": "2 Ga at 2.04 to 2.05 Å and 2 In at 2.27 Å", "replaces_atom": 121, "counts_as_the_interface": false, "energy_eV": {"r2SCAN": 0.01, "HSE06": 0.01}}], "change_in_an_electrons_potential_energy": {"about": "In r²SCAN, with the dopant on that lowest site: the median over the other atoms in slices of 4 Å, against the deep atoms of GaAs.", "height_over_the_boundary_A": [-29, -26, -22, -18, -13, -10, -6, -2, 2, 6, 10, 14, 18, 22, 26], "eV": [0.0, 0.0, 0.0, 0.0, 0.0, 0.0, 0.0, 0.01, 0.09, 0.01, 0.0, 0.0, 0.0, 0.0, 0.0]}, "structures": {"about": "Cartesian positions in Å, both relaxed in r²SCAN. The doped one has the lowest site at the interface, and began from PET-MAD's relaxed structure. Atoms count from 1.", "cell": [[8.0147, 0.0, 0.0], [0.0, 8.0147, 0.0], [0.0, 0.0, 56.9266]], "boundary_z": 29.83, "clean": ["As 4.111 2.027 0.758", "As 0.104 6.034 0.758", "As 3.902 5.989 0.758", "As -0.105 1.981 0.758", "Ga 0.000 0.000 2.186", "Ga 4.007 4.008 2.186", "Ga 4.007 0.001 2.144", "Ga -0.001 4.008 2.144", "As 2.012 0.024 3.584", "As 6.020 4.031 3.584", "As 6.001 -0.023 3.584", "As 1.994 3.984 3.584", "Ga 2.003 2.004 5.021", "Ga 6.010 6.011 5.021", "Ga 2.003 6.011 4.979", "Ga 6.011 2.004 4.979", "As 4.016 2.007 6.417", "As 0.009 6.014 6.417", "As 3.998 6.009 6.417", "As -0.009 2.001 6.417", "Ga 0.000 0.000 7.835", "Ga 4.007 4.008 7.836", "Ga 4.007 0.000 7.831", "Ga -0.001 4.008 7.831", "As 2.004 0.003 9.249", "As 6.011 4.010 9.250", "As 6.010 -0.002 9.250", "As 2.002 4.005 9.250", "Ga 2.003 2.004 10.668", "Ga 6.010 6.011 10.668", "Ga 2.003 6.011 10.664", "Ga 6.011 2.004 10.664", "As 4.008 2.004 12.082", "As 0.001 6.011 12.082", "As 4.006 6.011 12.082", "As -0.001 2.004 12.082", "Ga 0.000 0.000 13.499", "Ga 4.007 4.007 13.499", "Ga 4.007 0.000 13.499", "Ga 0.000 4.007 13.499", "As 2.003 0.000 14.915", "As 6.010 4.007 14.915", "As 6.011 0.000 14.915", "As 2.004 4.007 14.915", "Ga 2.004 2.003 16.332", "Ga 6.011 6.011 16.332", "Ga 2.003 6.011 16.332", "Ga 6.011 2.004 16.332", "As 4.007 2.002 17.748", "As 0.000 6.009 17.748", "As 4.007 6.012 17.748", "As 0.000 2.004 17.748", "Ga 0.000 -0.001 19.162", "Ga 4.007 4.007 19.162", "Ga 4.007 0.000 19.167", "Ga 0.000 4.007 19.167", "As 2.001 -0.002 20.581", "As 6.008 4.006 20.581", "As 6.013 0.000 20.581", "As 2.006 4.008 20.581", "Ga 2.003 2.003 21.995", "Ga 6.011 6.011 21.995", "Ga 2.003 6.010 21.999", "Ga 6.010 2.003 22.000", "As 4.004 1.994 23.413", "As -0.003 6.001 23.413", "As 4.009 6.020 23.413", "As 0.002 2.012 23.414", "Ga -0.001 -0.001 24.809", "Ga 4.007 4.007 24.809", "Ga 4.006 0.000 24.851", "Ga -0.001 4.007 24.851", "As 1.979 -0.009 26.246", "As 5.987 3.998 26.246", "As 6.033 0.009 26.246", "As 2.026 4.016 26.246", "Ga 2.003 2.004 27.644", "Ga 6.010 6.011 27.644", "Ga 2.002 6.011 27.686", "Ga 6.010 2.003 27.686", "As 3.983 1.899 29.072", "As -0.024 5.906 29.072", "As 4.029 6.116 29.072", "As 0.022 2.108 29.071", "In -0.001 0.000 30.570", "In 4.006 4.007 30.571", "Ga 4.006 0.000 30.624", "Ga -0.001 4.007 30.624", "P 2.076 -0.110 32.015", "P 6.084 3.898 32.015", "P 5.936 0.110 32.015", "P 1.929 4.117 32.015", "In 2.003 2.004 33.413", "In 6.010 6.012 33.413", "Ga 2.002 6.011 33.458", "Ga 6.010 2.004 33.458", "P 4.082 1.916 34.856", "P 0.075 5.923 34.856", "P 3.931 6.100 34.856", "P -0.077 2.092 34.856", "In -0.001 0.000 36.274", "In 4.006 4.008 36.274", "Ga 4.006 0.000 36.279", "Ga -0.001 4.008 36.279", "P 2.088 -0.088 37.697", "P 6.095 3.919 37.697", "P 5.925 0.089 37.697", "P 1.918 4.096 37.697", "In 2.003 2.004 39.115", "In 6.010 6.011 39.115", "Ga 2.003 6.011 39.119", "Ga 6.010 2.004 39.119", "P 4.091 1.918 40.537", "P 0.084 5.926 40.537", "P 3.922 6.097 40.537", "P -0.086 2.090 40.537", "In -0.001 0.001 41.958", "In 4.007 4.008 41.958", "Ga 4.007 0.000 41.958", "Ga 0.000 4.008 41.958", "P 2.089 -0.085 43.378", "P 6.097 3.922 43.378", "P 5.924 0.086 43.378", "P 1.917 4.094 43.378", "In 2.003 2.004 44.798", "In 6.010 6.011 44.799", "Ga 2.003 6.012 44.799", "Ga 6.010 2.004 44.798", "P 4.093 1.919 46.219", "P 0.085 5.927 46.219", "P 3.921 6.096 46.219", "P -0.087 2.089 46.219", "In 0.000 0.001 47.642", "In 4.007 4.008 47.642", "Ga 4.007 0.000 47.637", "Ga 0.000 4.008 47.637", "P 2.092 -0.084 49.060", "P 6.099 3.923 49.060", "P 5.922 0.085 49.060", "P 1.915 4.093 49.060", "In 2.003 2.004 50.482", "In 6.010 6.011 50.482", "Ga 2.003 6.012 50.477", "Ga 6.010 2.004 50.477", "P 4.095 1.928 51.900", "P 0.088 5.936 51.900", "P 3.918 6.087 51.900", "P -0.089 2.080 51.900", "In -0.001 0.000 53.343", "In 4.007 4.008 53.343", "Ga 4.007 0.000 53.299", "Ga 0.000 4.008 53.299", "P 2.113 -0.073 54.741", "P 6.120 3.934 54.742", "P 5.901 0.074 54.741", "P 1.894 4.081 54.742", "In 2.003 2.004 56.186", "In 6.010 6.012 56.186", "Ga 2.003 6.011 56.133", "Ga 6.010 2.004 56.133"], "doped": ["As 4.096 2.063 0.724", "As 0.089 6.071 0.724", "As 3.887 6.025 0.724", "As -0.120 2.018 0.724", "Ga -0.017 0.036 2.158", "Ga 3.991 4.044 2.158", "Ga 3.991 0.036 2.116", "Ga -0.017 4.044 2.116", "As 1.996 0.058 3.563", "As 6.003 4.066 3.563", "As 5.985 0.012 3.562", "As 1.978 4.019 3.562", "Ga 1.986 2.038 5.006", "Ga 5.993 6.046 5.006", "Ga 1.986 6.046 4.965", "Ga 5.993 2.038 4.965", "As 3.998 2.039 6.409", "As -0.009 6.047 6.409", "As 3.980 6.042 6.409", "As -0.027 2.034 6.409", "Ga -0.019 0.033 7.834", "Ga 3.988 4.040 7.834", "Ga 3.988 0.033 7.830", "Ga -0.019 4.040 7.829", "As 1.985 0.033 9.256", "As 5.993 4.041 9.255", "As 5.991 0.028 9.255", "As 1.983 4.036 9.255", "Ga 1.984 2.034 10.681", "Ga 5.991 6.041 10.680", "Ga 1.984 6.041 10.676", "Ga 5.991 2.034 10.675", "As 3.988 2.033 12.101", "As -0.020 6.039 12.101", "As 3.986 6.039 12.101", "As -0.022 2.033 12.101", "Ga -0.022 0.028 13.523", "Ga 3.987 4.035 13.525", "Ga 3.987 0.028 13.523", "Ga -0.022 4.036 13.525", "As 1.982 0.027 14.945", "As 5.989 4.034 14.951", "As 5.990 0.026 14.947", "As 1.982 4.033 14.947", "Ga 1.981 2.029 16.369", "Ga 5.989 6.039 16.372", "Ga 1.981 6.038 16.369", "Ga 5.989 2.028 16.373", "As 3.982 2.024 17.794", "As -0.021 6.036 17.794", "As 3.983 6.038 17.794", "As -0.020 2.026 17.794", "Ga -0.019 0.023 19.219", "Ga 3.982 4.031 19.210", "Ga 3.979 0.023 19.223", "Ga -0.022 4.031 19.215", "As 1.978 0.020 20.656", "As 5.985 4.028 20.630", "As 5.990 0.022 20.637", "As 1.982 4.030 20.637", "Ga 1.979 2.035 22.070", "Ga 5.986 6.029 22.052", "Ga 1.980 6.021 22.076", "Ga 5.986 2.027 22.055", "As 3.990 2.023 23.485", "As -0.038 6.010 23.487", "As 3.996 6.029 23.488", "As -0.033 2.040 23.485", "Ga -0.027 0.018 24.869", "Ga 4.008 4.024 24.910", "Ga 3.983 0.019 24.911", "Ga -0.051 4.024 24.949", "As 1.955 0.008 26.296", "As 5.962 4.013 26.414", "As 6.008 0.030 26.312", "As 2.000 4.030 26.307", "Ga 1.981 2.017 27.698", "Ga 5.983 6.086 27.775", "Ga 1.980 6.026 27.732", "Ga 5.983 1.960 27.830", "As 3.911 1.846 29.177", "As -0.008 5.961 29.161", "As 3.958 6.175 29.167", "As 0.042 2.072 29.175", "In 0.210 -0.005 30.757", "In 3.993 4.014 30.563", "Ga 3.748 -0.013 30.831", "Ga 0.009 4.023 30.642", "N 2.096 -0.091 32.015", "P 6.076 3.926 32.000", "P 5.919 0.132 31.975", "P 1.932 4.154 32.009", "In 2.021 1.840 33.223", "In 6.019 6.054 33.377", "Ga 2.035 6.279 33.219", "Ga 6.014 2.010 33.404", "P 4.054 1.924 34.744", "P 0.142 6.022 34.711", "P 3.895 6.193 34.732", "P -0.032 2.094 34.728", "In -0.001 0.041 36.196", "In 3.955 4.062 36.107", "Ga 4.004 0.045 36.200", "Ga 0.057 4.063 36.105", "P 2.086 -0.041 37.618", "P 6.096 3.968 37.498", "P 5.923 0.133 37.606", "P 1.918 4.145 37.595", "In 2.001 2.057 39.020", "In 6.008 6.028 38.985", "Ga 2.002 6.056 39.027", "Ga 6.010 2.075 38.987", "P 4.099 1.978 40.430", "P 0.072 5.965 40.433", "P 3.930 6.135 40.433", "P -0.097 2.149 40.430", "In -0.015 0.049 41.847", "In 4.004 4.055 41.869", "Ga 4.012 0.049 41.849", "Ga -0.009 4.056 41.866", "P 2.083 -0.038 43.268", "P 6.091 3.968 43.294", "P 5.920 0.134 43.286", "P 1.911 4.139 43.288", "In 1.995 2.044 44.706", "In 6.003 6.060 44.714", "Ga 1.995 6.062 44.705", "Ga 6.004 2.049 44.715", "P 4.083 1.962 46.136", "P 0.079 5.974 46.136", "P 3.911 6.143 46.135", "P -0.092 2.131 46.138", "In -0.010 0.045 47.568", "In 3.995 4.053 47.562", "Ga 3.996 0.045 47.562", "Ga -0.008 4.053 47.559", "P 2.082 -0.041 48.991", "P 6.088 3.966 48.986", "P 5.912 0.128 48.989", "P 1.905 4.136 48.989", "In 1.992 2.047 50.418", "In 5.999 6.053 50.416", "Ga 1.992 6.054 50.413", "Ga 5.999 2.047 50.411", "P 4.083 1.970 51.841", "P 0.075 5.977 51.841", "P 3.907 6.127 51.841", "P -0.101 2.121 51.841", "In -0.014 0.041 53.289", "In 3.994 4.048 53.291", "Ga 3.994 0.041 53.245", "Ga -0.014 4.048 53.246", "P 2.099 -0.034 54.694", "P 6.106 3.973 54.695", "P 5.888 0.113 54.694", "P 1.880 4.120 54.695", "In 1.988 2.042 56.145", "In 5.996 6.050 56.145", "Ga 1.988 6.050 56.091", "Ga 5.996 2.042 56.092"]}, "run_times": ["r²SCAN relaxation in our DFT code, 7 runs (160 atoms): 186 to 396 s each on 16 vCPUs (AMD EPYC).", "search of the dopant's sites with the learned potential PET-MAD (160 atoms): 175 s on 16 vCPUs (Intel Xeon).", "r²SCAN single point in our DFT code, 19 runs (2 to 160 atoms): 5 to 547 s each on 16 vCPUs (AMD EPYC).", "HSE06 single point in our DFT code, 10 runs (160 atoms): 121 to 189 s each on 32 vCPUs (AMD EPYC).", "HSE06 single point in our DFT code, 2 runs (2 atoms): 9 s each on 16 vCPUs (AMD EPYC).", "r²SCAN relaxation in our DFT code, 4 runs (320 atoms): 185 to 593 s each on 32 vCPUs (AMD EPYC).", "r²SCAN single point in our DFT code, 4 runs (320 atoms): 247 to 514 s each on 32 vCPUs (AMD EPYC).", "r²SCAN band edges of a bulk crystal in our DFT code, 4 runs (2 to 8 atoms): 2 to 15 s each on 16 vCPUs (AMD EPYC).", "HSE06 band edges of a bulk crystal in our DFT code, 2 runs (2 to 8 atoms): 8 to 30 s each on 16 vCPUs (AMD EPYC)."]}